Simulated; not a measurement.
{"formula": "Ca3Pd2Sn3", "space_group": "C2/m", "property": "Bader charges", "method": {"name": "r²SCAN, with Bader's analysis of the density", "program": "our DFT code", "known_error": "In our tests on over 100 crystals, our DFT code's and VASP's mean charges of an element differed by 0.01 e in the median, and by about 0.3 e at most, in perchlorates, where our DFT code's match a calculation with all the electrons."}, "notes": ["Sites are numbered by element in the order of the structure's list, and are given only where an element's atoms differ by 0.05 e or more.", "A Bader charge is not an oxidation state: in a salt it's usually smaller, and in an alloy it also counts how the atoms share the space.", "Our own script averages the atoms' charges, and gives any maximum of the density on a bond between two like atoms of a non-metal or metalloid to those atoms.", "Electrons between the atoms, as in an electride, count as an atom's unless the density has a maximum there.", "The values leave out spin–orbit coupling."], "structure": {"cell": {"a": 16.61, "b": 4.65, "c": 5.276, "beta": 101.28}, "sites": [["Ca", "2a", 0, 0, 0], ["Ca", "4i", 0.1553, 0, 0.5821], ["Pd", "4i", 0.2175, 0, 0.1085], ["Sn", "2d", 0, 0.5, 0.5], ["Sn", "4i", 0.3612, 0, 0.9169]], "relaxed_in": "r²SCAN", "starting_structure": "a calculated one from the Alexandria database"}, "values": {"mean_charges_e": {"Ca": 1.37, "Pd": -1.01, "Sn": -0.7}, "charges_of_unlike_sites_e": {"Sn1": -1.18, "Sn2": -0.46}, "mean_basin_volumes_Å3": {"Ca": 14.9, "Pd": 25.2, "Sn": 34.9}}, "ground_state": {"method": "r²SCAN", "program": "our DFT code", "energy_above_hull_meV_per_atom": 78, "magnetic_order": "none"}, "run_times": {"this_property": ["Our DFT code, r²SCAN single point with Bader charges (8 atoms, 480 k-points): 24 s on 16 vCPUs (Intel Xeon)."]}}